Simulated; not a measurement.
{"formula": "Bi3Ga5O12", "space_group": "Ia-3d", "property": "orbital make-up of the electronic states", "method": {"name": "r²SCAN, with Löwdin's projections of the states", "program": "our DFT code", "known_error": "In our tests on 61 crystals, our DFT code and VASP agreed within 0.05 eV on a centre and 1 point on a share nine times in ten, but another choice of orbitals often changes a share by 10 to 60% of itself, and typically moves a centre by 0.1 eV, or by 0.3 for an early metal's d and 0.7 for a metal's p."}, "notes": ["Our DFT code projects the states on free atoms' orbitals, made orthogonal by Löwdin's method, and our own script averages over energy, so counts and shares are approximate.", "A shell's centre is the mean energy of the middle 80% of its filled states, over all its element's atoms, and its marks are the means around their 10% and 90% points. Its count includes its share of the bonds, so a formally empty shell has one too.", "What a shell has below the lowest energy that is counted, as in the 2s bands of N, O and F, is left out, so its count can be short.", "Energies are from the valence-band top, and states are counted down to −12 eV, or −17 for Bi 6s and Ga 4s. A shell may have gaps between its marks, so its centre is a mean and needn't be a level. Weight in a distant band can pull a mark far out, and the centre too.", "The shares of the highest filled and the lowest empty state are means over any states that are degenerate with them. Those within 0.3 eV can differ, since a flatter band nearby can outweigh that state.", "The rest of the states lies in shells that aren't named, such as most elements' outer s, or in no orbital, as between the atoms.", "These states are calculated without spin–orbit coupling, which would split Bi 6p.", "The remaining notes are on the crystal's structure and ground state.", "With spin–orbit coupling a gap in r²SCAN is usually too narrow, so it needn't be nearer the real one than the gap without."], "caution": "The crystal's structure or ground state is in some doubt; see the notes after the results.", "values": {"filled_shells": {"Bi 6s": {"electrons_per_atom": 1.8, "centre_eV": -8.12, "lower_mark_eV": -9.7, "upper_mark_eV": -0.4}, "Bi 6p": {"electrons_per_atom": 1.2, "centre_eV": -3.89, "lower_mark_eV": -5.2, "upper_mark_eV": -2.3}, "Ga 4s": {"electrons_per_atom": 0.5, "centre_eV": -6.14, "lower_mark_eV": -7.6, "upper_mark_eV": -4.0}, "Ga 4p": {"electrons_per_atom": 0.7, "centre_eV": -4.09, "lower_mark_eV": -6.3, "upper_mark_eV": -2.2}, "O 2p": {"electrons_per_atom": 5.0, "centre_eV": -2.88, "lower_mark_eV": -5.8, "upper_mark_eV": -1.0}}, "shares_within_0.3_eV_of_the_valence_band_top_percent": {"O 2p": 79, "Bi 6s": 18, "Ga 4p": 1, "the rest": 2}, "shares_within_0.3_eV_of_the_conduction_band_bottom_percent": {"Bi 6p": 49, "O 2p": 15, "Ga 4s": 9, "Ga 4p": 8, "Bi 6s": 1, "the rest": 17}, "shares_of_the_highest_filled_state_percent": {"O 2p": 78, "Bi 6s": 20, "Ga 4p": 1, "the rest": 1}, "shares_of_the_lowest_empty_state_percent": {"Bi 6p": 49, "O 2p": 14, "Ga 4s": 10, "Ga 4p": 8, "Bi 6s": 2, "the rest": 18}}, "structure": {"cell": {"a": 12.534}, "sites": [["Bi", "24c", 0.125, 0, 0.25], ["Ga", "16a", 0, 0, 0], ["Ga", "24d", 0.375, 0, 0.25], ["O", "96h", 0.0311, 0.0514, 0.6478]], "relaxed_in": "r²SCAN", "starting_structure": "a calculated one from the Alexandria database"}, "ground_state": {"method": "r²SCAN", "program": "our DFT code", "energy_above_hull_meV_per_atom": 25, "magnetic_order": "none"}, "notes_on_the_results": {"notes": ["The remaining notes are on the crystal's structure and ground state.", "The ground state's band edges weren't searched for again with spin–orbit coupling, so its gap with that may be too wide.", "Without spin–orbit coupling, a wide gap in r²SCAN of an oxide of Bi is typically within about 10% of the measured edge of absorption."]}, "run_times": {"this_property": ["Our DFT code, r²SCAN single point with density of states (80 atoms, 3×3×3 k-mesh, 7×7×7 k-mesh for the density of states): 2.1 min on 16 vCPUs (AMD EPYC)."]}}